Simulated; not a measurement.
{"formula": "K2Te2O7", "space_group": "Imma", "property": "refractive index and optical absorption", "method": {"name": "r²SCAN by independent particles, moved to HSE06's gap, without excitons, local fields, phonons or spin–orbit coupling", "program": "dft", "known_error": "In our tests on 54 crystals with direct gaps over 1.2 eV, it missed the refractive index measured below the gap by 3% on average, while Abbe numbers were about a quarter too high, and absorption near the edge was often only half the measured."}, "notes": ["If p, d or f levels of Te form a band edge, spin–orbit coupling mixes them, which can brighten a weak or forbidden transition, though not one that parity forbids, and can shrink the spread between polarisations.", "The onsets share the error of HSE06's gap. In our tests on 150 semiconductors to which it gave 1 to 4 eV, HSE06 missed the measured gap by 0.3 eV on average, and was up to about 1 eV too narrow in ionic ones.", "The remaining notes are on the crystal's structure and ground state.", "The gap in r²SCAN is typically 20 to 30% too narrow, by our tests."], "values": {"refractive_index_at_long_wavelengths": 1.9, "electronic_permittivity": 3.61, "refractive_index_at_589_nm": 1.96, "refractive_index_at_589_nm_by_polarisation": {"along a": 1.94, "along b": 1.94, "along c": 2.01}, "birefringence_at_long_wavelengths": 0.06, "birefringence_at_589_nm": 0.066, "abbe_number": null, "onset_of_direct_absorption_at_1_per_μm_eV": 3.05, "onset_above_band_gap_eV": 0.78, "onset_of_direct_absorption_at_10_per_μm_eV": 3.85, "direct_absorption_at_589_nm_per_μm": 0, "efficiency_of_an_ideal_solar_cell_0.5_μm_thick_by_direct_absorption_percent": 3.8}, "structure": {"cell": {"a": 7.431, "b": 10.343, "c": 7.921}, "sites": [["K", "4a", 0, 0, 0], ["K", "4c", 0.25, 0.25, 0.25], ["Te", "4b", 0, 0, 0.5], ["Te", "4d", 0.25, 0.25, 0.75], ["O", "4e", 0, 0.25, 0.8387], ["O", "8h", 0, 0.0816, 0.2993], ["O", "16j", 0.1986, 0.1222, 0.5794]], "relaxed_in": "r²SCAN", "starting_structure": "a calculated one from the Alexandria database"}, "ground_state": {"method": "r²SCAN", "program": "dft", "energy_above_hull_meV_per_atom": 0, "magnetic_order": "none"}, "notes_on_the_results": {"notes": ["Every transition is moved up by 1.06 eV, which makes the least direct gap 2.45 eV, as in HSE06. The band gap in HSE06 is 2.27 eV, and without phonons nothing is absorbed between the two.", "The transition across r²SCAN's least direct gap, at Γ, is forbidden or nearly so: its Kane energy 2|p|²/m is under 0.01 eV. The first transition at that point whose mean Kane energy is 1 eV or more lies 0.64 eV higher.", "Direct absorption that is under 1 per μm, but can still matter in a thick piece, begins at the least direct gap of 2.45 eV.", "Some polarisation reaches 1 per μm at 2.94 eV, and at 3.09 eV all of them do, a spread of 0.15 eV. By axis, it is first reached at 3.07 eV along a, 2.94 eV along b and 3.09 eV along c.", "Up to 9 eV, the mean ε₂, smoothed by 0.1 eV, has a peak of 1.7 at 5.1 eV.", "The mean index rises by 0.0595 from 656 to 486 nm, for an Abbe number of 16.2, which doesn't count, since the crystal absorbs at or near those wavelengths.", "Sunlight (AM1.5G) offers 9.4 mA/cm² above the band gap of 2.27 eV, of which a film 500 nm thick on a mirror, with no reflection at its front, absorbs 2.1 by direct transitions. With only the radiative loss of a perfect absorber with that gap, a film's efficiency would be 3.8%."]}, "run_times": {"this_property": ["HSE06 single point (22 atoms, 4×4×4 k-mesh): 58 s on 16 vCPUs (Intel Xeon).", "r²SCAN single point with independent-particle optics (22 atoms, 72 k-points, 36-point k-mesh for the optics, 158 bands, k·p interpolation between the k-points): 94 s on 4 vCPUs (Intel Xeon).", "r²SCAN single point with independent-particle optics (22 atoms, 72 k-points, 1 k-point for the optics, 29 empty bands): 32 s on 4 vCPUs (Intel Xeon).", "Together these used 24 vCPU-minutes."]}}